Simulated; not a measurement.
{"formula": "C10H18MnN4O10", "space_group": "C2/m", "property": "electric field gradients and quadrupole couplings", "method": {"name": "r²SCAN+U+rVV10 (U = 1.7 eV on Mn)", "program": "dft", "known_error": "In our tests on 74 crystals, none a known magnet or with a U, 83 quadrupole couplings lay typically 10% from the measured ones, but small ones can be far off, and in four salts with nearly degenerate d orbitals Fe's Mössbauer splittings were mostly 1.6 to 3 times too large."}, "notes": ["The gradients are for atoms at rest. Vzz is the tensor's principal value of largest size. A coupling is the size of eQVzz/h, for the isotope's tabulated quadrupole moment Q (Stone, IAEA, INDC(NDS)-0833, 2021). A site's number counts its element's sites in the structure's order.", "The gradients are those of the magnetic state, whose order, uneven filling of the orbitals or slight distortion can give a site a gradient or an asymmetry that the structure's symmetry forbids. Where it makes a site's atoms differ, the largest is given. An NQR line leaves out the hyperfine field of that order, which would split it.", "Our tests had no ²H, and no ¹⁴N in a molecule. Where water or a CH₃, NH₃ or NH₄ group turns, a measured coupling is an average, and can be far smaller.", "The remaining notes are on the crystal's structure and ground state.", "In our tests on oxides of divalent Mn or Ni, the gap in r²SCAN with a U was mostly too narrow, by up to 1.8 eV.", "r²SCAN+U+rVV10 can choose the wrong magnetic order, or give one to a crystal that really has none."], "caution": "Some of these results are doubtful; see the notes after them.", "values": {"sites": {"N1": {"Vzz_1e21_V_per_m2": -9.11, "asymmetry": 0.09, "isotope": "14N", "quadrupole_coupling_size_MHz": 4.5, "highest_NQR_line_MHz": 3.48}, "N2": {"Vzz_1e21_V_per_m2": -11.2, "asymmetry": 0.01, "isotope": "14N", "quadrupole_coupling_size_MHz": 5.52, "highest_NQR_line_MHz": 4.16}, "H1": {"Vzz_1e21_V_per_m2": 2.76, "asymmetry": 0.08, "isotope": "2H", "quadrupole_coupling_size_MHz": 0.191, "highest_NQR_line_MHz": 0.147}, "H2": {"Vzz_1e21_V_per_m2": 2.65, "asymmetry": 0.01, "isotope": "2H", "quadrupole_coupling_size_MHz": 0.183, "highest_NQR_line_MHz": 0.138}, "H3": {"Vzz_1e21_V_per_m2": 2.77, "asymmetry": 0.04, "isotope": "2H", "quadrupole_coupling_size_MHz": 0.191, "highest_NQR_line_MHz": 0.146}, "H4": {"Vzz_1e21_V_per_m2": 2.94, "asymmetry": 0.15, "isotope": "2H", "quadrupole_coupling_size_MHz": 0.203, "highest_NQR_line_MHz": 0.16}, "H5": {"Vzz_1e21_V_per_m2": 3.38, "asymmetry": 0.13, "isotope": "2H", "quadrupole_coupling_size_MHz": 0.234, "highest_NQR_line_MHz": 0.183}, "H6": {"Vzz_1e21_V_per_m2": 3.12, "asymmetry": 0.14, "isotope": "2H", "quadrupole_coupling_size_MHz": 0.216, "highest_NQR_line_MHz": 0.169}, "H7": {"Vzz_1e21_V_per_m2": 3.36, "asymmetry": 0.12, "isotope": "2H", "quadrupole_coupling_size_MHz": 0.232, "highest_NQR_line_MHz": 0.181}, "Mn": {"Vzz_1e21_V_per_m2": -0.97, "asymmetry": 0.5, "Vzz_axis": "at 75° to its shortest bond (to O)", "isotope": "55Mn", "quadrupole_coupling_size_MHz": 7.75, "highest_NQR_line_MHz": 2.23}, "C1": {"Vzz_1e21_V_per_m2": 3.6, "asymmetry": 0.68}, "C2": {"Vzz_1e21_V_per_m2": 4.45, "asymmetry": 0.14}, "C3": {"Vzz_1e21_V_per_m2": 3.45, "asymmetry": 0.55}, "C4": {"Vzz_1e21_V_per_m2": 3.42, "asymmetry": 0.32}, "C5": {"Vzz_1e21_V_per_m2": 3.56, "asymmetry": 0.27}, "O1": {"Vzz_1e21_V_per_m2": -13.3, "asymmetry": 0.35, "isotope": "17O", "quadrupole_coupling_size_MHz": 8.25, "highest_NQR_line_MHz": 2.42}, "O2": {"Vzz_1e21_V_per_m2": -11.8, "asymmetry": 0.77, "isotope": "17O", "quadrupole_coupling_size_MHz": 7.33, "highest_NQR_line_MHz": 2.01}, "O3": {"Vzz_1e21_V_per_m2": -12.3, "asymmetry": 0.79, "isotope": "17O", "quadrupole_coupling_size_MHz": 7.62, "highest_NQR_line_MHz": 2.09}, "O4": {"Vzz_1e21_V_per_m2": -12.6, "asymmetry": 0.8, "isotope": "17O", "quadrupole_coupling_size_MHz": 7.81, "highest_NQR_line_MHz": 2.13}}}, "structure": {"cell": {"a": 18.991, "b": 6.489, "c": 6.176, "beta": 98.78}, "sites": [["N", "4i", 0.1081, 0, 0.8949], ["N", "4i", 0.1661, 0, 0.0465], ["H", "4i", 0.0638, 0, 0.57], ["H", "4i", 0.1808, 0, 0.432], ["H", "4i", 0.2742, 0, 0.1137], ["H", "4i", 0.3883, 0, 0.3748], ["H", "4i", 0.3959, 0, 0.1245], ["H", "8j", 0.0087, 0.3246, 0.7253], ["H", "8j", 0.0701, 0.3259, 0.2251], ["Mn", "2a", 0, 0, 0], ["C", "4i", 0.1133, 0, 0.6826], ["C", "4i", 0.1785, 0, 0.6064], ["C", "4i", 0.2296, 0, 0.9813], ["C", "4i", 0.2391, 0, 0.7611], ["C", "4i", 0.3119, 0, 0.6928], ["O", "4i", 0.3148, 0, 0.493], ["O", "4i", 0.3657, 0, 0.8438], ["O", "4i", 0.4237, 0, 0.2721], ["O", "8j", 0.0313, 0.234, 0.2519]], "relaxed_in": "r²SCAN+U+rVV10 (U = 1.7 eV on Mn)", "starting_structure": "a measured one from the Crystallography Open Database"}, "ground_state": {"method": "r²SCAN+U+rVV10", "program": "dft", "energy_above_hull_meV_per_atom": 186, "magnetic_order": "ferromagnetic", "kind_of_order_is_decided_in_this_method": false}, "notes_on_the_results": {"notes": ["By Löwdin's projections, Mn's d orbitals hold 5.19 electrons, and dxy + dx²−y² − (dxz + dyz)/2 − dz² is 0.00, with z along the axis of Vzz. These counts move charge from anions to cations, so they compare only between sites with like neighbours, and to about 0.03 electron. A positive imbalance makes Vzz more positive, but uneven p orbitals, which aren't counted, often outweigh it.", "Where the asymmetry is near 1, Vzz's sign and axis say little.", "The remaining notes are on the crystal's structure and ground state.", "Its volume ends 6% smaller than in the measured structure from which it began. The calculation leaves out thermal and zero-point expansion.", "The magnetic order is undecided, since the lowest states are too close to rank with confidence.", "The gap depends on the order: in r²SCAN+U+rVV10 and on the same k-points, another state, with opposed spins and no net moment, has a gap that is 0.06 eV wider."]}, "run_times": {"this_property": ["r²SCAN+U+rVV10 single point with electric field gradients (43 atoms, 120 k-points, spin-polarised): 43 s on 16 vCPUs (AMD EPYC).", "r²SCAN+U+rVV10 single point (43 atoms, 120 k-points, spin-polarised): 96 s on 16 vCPUs (Intel Xeon).", "Together these used 37 vCPU-minutes."]}}